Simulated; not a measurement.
{"material": "amorphous SiO₂/largely crystalline HfO₂ with an oxide layer of 50% Mg and 50% Zr", "family": "dipole layers between amorphous silica and largely crystalline hafnia", "design": {"dopant": "Zr", "codopant": "Mg", "share": 50}, "added_cations_1e14_per_cm2": {"Mg": 3.63, "Zr": 3.63}, "method": "Learned potentials made this structure. NEP89 quenched the two films, and PET-MAD relaxed them, and then, with every mass set to 25 u, melted the middle of the stack at 5000 K, held it at 3200 K for 4.5 ps, cooled it to 1400 K in 9 ps and then to 100 K, and relaxed it. r²SCAN at 500 eV (PAW, Γ point, dipole correction) then relaxed it for up to 12 steps, towards 0.12 eV/Å. Atoms tagged 0 stayed where the potentials put them, and those tagged 2 moved as one body. The undoped stacks' and crystalline oxides' values were calculated beforehand in the DFT code, with the same PAW files. A threshold shift is the vacuum step of a blank, which is the same stack with a layer of HfO₂, less this stack's.", "check_against_measurements": "This method missed its check: for six elements, differences between mean shifts were 0.32 V off, where 0.25 was allowed and predicting no change gives 0.44. That supports a large change's direction, and not its size. The other quantities are unchecked. No measured shift was compared for Zr.", "limits": "There is no silicon channel, gate metal or fixed charge, and the layer was put at the interface by hand. The potentials have no explicit long-range electrostatics. PET-MAD's energies favour large dipoles more than r²SCAN's do, so it probably exaggerates differences between layers. The slab's free faces can set its gap. The melt's height is fixed by an assumed volume for each oxide, which the added thickness mostly repeats.", "note": "This is one small glass. Its step scatters from glass to glass by 0.6 to 1.2 V, depending on the layer, so only the mean of many is a prediction. A state's shares are as the DFT code divides it among the atoms, and another division would give other shares.", "zero_of_the_shifts": "The blank only adds HfO₂ to HfO₂, which should shift nothing, yet its vacuum step lies 0.26 ± 0.05 V from that of the stack with no layer, for an unknown cause. So the zero of these shifts is unsure by about that much, and those from the blank were mostly more negative than the measured ones. This layer's mean shift is negative from the blank and positive from the stack with no layer, so the calculation doesn't show which way it moves a threshold.", "threshold_shift_of_all_cells_V": {"mean": -0.186, "standard_error": 0.068, "cells": 127, "mean_from_the_stack_with_no_layer": 0.075}, "r2SCAN": {"vacuum_step_hafnia_less_silica_eV": -0.009, "slab_gap_eV": 3.577, "highest_filled_state_shares": {"O": 0.96, "Si": 0.0, "Hf": 0.04, "Zr": 0.0, "Mg": 0.0}, "lowest_empty_state_shares": {"O": 0.4, "Si": 0.02, "Hf": 0.08, "Zr": 0.45, "Mg": 0.05}, "threshold_shift_V": -1.614, "largest_force_left_eV_per_angstrom": 0.433, "dopants": {"Mg": {"effective_coordination_number": 3.99, "oxygen_bond_angstrom": 2.029, "share_of_its_oxygens_on_Si": 0.25, "share_of_its_oxygens_on_Hf": 0.69}, "Zr": {"effective_coordination_number": 4.69, "oxygen_bond_angstrom": 2.052, "share_of_its_oxygens_on_Si": 0.47, "share_of_its_oxygens_on_Hf": 0.35}}, "Si_O_Si_bridges": 42, "oxygens_on_one_Si": 12, "O_O_bonds": 0}, "structure_from_the_learned_potentials": {"cell_angstrom": [10.5, 10.5, 29.0], "elements": "O Si O Si O O O Si Si Si Si O O O O O O O Si O O O O O O O O Si Si O O O Si Si Si Si O O O O O Si O Si Si O O Si O O O Si Si Si O O Si O O O O O O O O O O Si Si O O Si O O O O Hf O Hf O Hf O O O O O O O Hf O O O O Hf O Hf Hf Hf Hf Hf O O O O O O O O Hf Hf O O O O O O O O Hf Hf O O Hf O Hf O O Hf O Hf O Hf O O Hf O Hf O Hf Hf O Hf O O O Zr Mg O Zr O Zr O O O O Mg Zr O O O O Mg O Mg", "tags": "11100011011101111000110011011101001011001111000111100000000100000100000112211211111112122112122122112222121111211122211212222222211211212212112211111111111111111111", "positions_angstrom": [[5.717, 5.049, 15.81], [2.054, 2.923, 13.821], [6.566, 2.332, 10.211], [8.991, 2.382, 6.59], [5.299, 9.043, 7.489], [9.316, 6.219, 5.504], [2.387, 3.889, 12.561], [7.204, 4.713, 16.378], [4.609, 7.704, 8.072], [1.246, 3.92, 11.396], [5.363, 2.49, 11.301], [0.663, 2.403, 11.235], [9.418, 9.768, 7.852], [2.09, 0.26, 10.773], [7.031, 5.32, 9.872], [2.998, 7.431, 11.913], [4.334, 5.234, 9.72], [3.86, 3.095, 8.377], [1.38, 1.75, 6.949], [6.755, 5.609, 5.497], [1.488, 3.953, 17.365], [4.477, 7.908, 9.658], [10.026, 8.776, 5.503], [5.055, 3.831, 6.238], [5.467, 4.06, 11.682], [8.699, 0.79, 10.191], [8.08, 2.36, 7.944], [4.393, 7.819, 11.27], [9.752, 6.128, 11.752], [0.206, 7.272, 12.36], [10.437, 7.407, 7.702], [5.576, 1.679, 12.689], [5.292, 5.45, 6.17], [2.692, 6.386, 6.521], [2.89, 1.151, 9.643], [8.342, 5.941, 9.13], [5.58, 6.682, 11.586], [9.619, 5.878, 10.114], [0.071, 2.704, 6.862], [8.96, 0.892, 5.886], [1.922, 4.285, 9.975], [1.159, 1.012, 11.852], [0.037, 4.737, 12.051], [9.225, 10.032, 11.072], [9.948, 10.167, 6.353], [8.339, 5.241, 7.689], [8.464, 3.611, 5.671], [7.558, 1.485, 9.244], [8.179, 9.392, 12.119], [10.374, 0.075, 12.17], [3.873, 2.048, 10.69], [4.161, 2.634, 6.855], [5.199, 0.071, 8.004], [8.218, 5.172, 6.07], [0.951, 0.298, 6.351], [2.693, 2.35, 6.184], [10.4, 7.28, 6.071], [2.547, 5.174, 7.614], [3.906, 0.121, 8.982], [10.036, 8.961, 10.154], [8.208, 7.57, 8.971], [5.4, 6.366, 7.537], [3.919, 6.022, 5.487], [6.625, 0.3, 8.712], [1.715, 1.569, 8.512], [2.107, 1.332, 13.164], [4.995, 1.237, 6.878], [9.597, 8.398, 8.701], [3.162, 4.442, 8.942], [3.12, 7.67, 7.415], [1.366, 6.71, 5.669], [5.65, 5.309, 10.683], [9.052, 2.188, 17.544], [1.86, 9.645, 23.509], [1.86, 6.147, 23.513], [8.271, 6.328, 12.393], [3.885, 1.491, 19.432], [1.858, 2.644, 23.509], [4.285, 7.685, 19.119], [0.721, 6.062, 19.772], [10.431, 0.818, 18.54], [3.092, 3.447, 19.655], [2.961, 9.26, 13.932], [7.265, 9.102, 17.135], [5.707, 10.309, 14.519], [4.265, 4.397, 21.5], [10.414, 9.51, 17.395], [9.514, 4.402, 21.498], [3.01, 7.896, 23.085], [5.439, 6.123, 19.787], [0.271, 9.776, 19.87], [9.518, 7.895, 21.5], [2.166, 1.083, 18.549], [3.007, 0.895, 23.082], [6.785, 0.898, 21.696], [5.336, 10.166, 16.55], [0.424, 9.645, 21.98], [5.675, 6.146, 21.984], [0.486, 7.97, 18.954], [7.559, 9.144, 19.067], [9.511, 0.901, 21.497], [1.54, 4.397, 21.695], [9.551, 9.649, 23.448], [9.549, 2.649, 23.449], [8.316, 8.295, 14.639], [9.552, 6.147, 23.455], [7.981, 3.628, 15.433], [8.253, 0.477, 19.075], [7.052, 1.95, 18.177], [1.275, 4.167, 19.352], [6.789, 4.398, 21.694], [6.794, 4.037, 17.867], [6.552, 1.364, 16.374], [0.716, 1.286, 16.434], [4.261, 0.896, 21.499], [7.112, 6.146, 23.512], [4.302, 9.648, 23.457], [5.347, 0.532, 18.412], [2.614, 2.198, 16.709], [8.256, 0.897, 23.081], [2.662, 6.479, 15.072], [4.302, 6.144, 23.453], [8.261, 7.896, 23.084], [1.544, 7.896, 21.693], [3.007, 4.394, 23.083], [7.108, 2.649, 23.51], [6.792, 7.895, 21.695], [5.671, 2.648, 21.983], [7.11, 9.645, 23.51], [9.62, 2.393, 15.586], [8.87, 7.735, 18.684], [5.672, 9.646, 21.984], [0.269, 2.574, 19.785], [5.686, 9.03, 19.762], [0.422, 2.647, 21.98], [2.462, 8.273, 18.859], [8.259, 4.397, 23.083], [1.536, 0.896, 21.693], [9.026, 7.82, 16.565], [0.424, 6.148, 21.984], [5.7, 2.666, 19.813], [4.835, 4.4, 18.929], [4.266, 7.902, 21.502], [4.298, 2.646, 23.452], [8.06, 6.08, 16.496], [1.776, 7.676, 13.587], [1.459, 9.898, 16.063], [4.255, 2.764, 17.651], [4.596, 6.656, 15.762], [0.59, 3.17, 14.427], [4.266, 10.476, 13.227], [4.746, 8.215, 17.115], [0.518, 8.855, 14.69], [5.584, 7.446, 14.294], [8.783, 1.038, 14.48], [9.455, 9.757, 13.902], [7.145, 7.819, 13.114], [3.194, 2.927, 14.924], [5.075, 9.157, 11.94], [3.406, 0.296, 16.21], [0.344, 6.983, 17.072], [6.845, 1.526, 14.419], [3.726, 5.837, 17.812], [1.834, 5.797, 16.746]]}, "structure_after_r2SCAN": {"cell_angstrom": [10.5, 10.5, 29.0], "elements": "O Si O Si O O O Si Si Si Si O O O O O O O Si O O O O O O O O Si Si O O O Si Si Si Si O O O O O Si O Si Si O O Si O O O Si Si Si O O Si O O O O O O O O O O Si Si O O Si O O O O Hf O Hf O Hf O O O O O O O Hf O O O O Hf O Hf Hf Hf Hf Hf O O O O O O O O Hf Hf O O O O O O O O Hf Hf O O Hf O Hf O O Hf O Hf O Hf O O Hf O Hf O Hf Hf O Hf O O O Zr Mg O Zr O Zr O O O O Mg Zr O O O O Mg O Mg", "tags": "11100011011101111000110011011101001011001111000111100000000100000100000112211211111112122112122122112222121111211122211212222222211211212212112211111111111111111111", "positions_angstrom": [[6.068, 4.804, 15.53], [2.189, 2.878, 13.758], [6.561, 2.279, 10.245], [8.991, 2.382, 6.59], [5.299, 9.043, 7.489], [9.316, 6.219, 5.504], [2.413, 3.878, 12.5], [7.512, 4.356, 16.125], [4.609, 7.704, 8.072], [1.24, 3.862, 11.363], [5.328, 2.407, 11.324], [0.704, 2.332, 11.215], [9.418, 9.768, 7.852], [2.098, 0.198, 10.712], [7.04, 5.277, 9.858], [3.039, 7.241, 11.81], [4.344, 5.208, 9.729], [3.86, 3.095, 8.377], [1.38, 1.75, 6.949], [6.755, 5.609, 5.497], [1.831, 3.468, 17.2], [4.517, 7.906, 9.653], [10.026, 8.776, 5.503], [5.055, 3.831, 6.238], [5.472, 3.987, 11.693], [8.73, 0.792, 10.179], [8.08, 2.36, 7.944], [4.431, 7.767, 11.259], [9.743, 6.065, 11.693], [0.268, 7.171, 12.248], [10.437, 7.407, 7.702], [5.503, 1.518, 12.674], [5.292, 5.45, 6.17], [2.692, 6.386, 6.521], [2.887, 1.14, 9.639], [8.342, 5.941, 9.13], [5.61, 6.628, 11.57], [9.656, 5.835, 10.046], [0.071, 2.704, 6.862], [8.96, 0.892, 5.886], [1.897, 4.268, 9.941], [1.217, 0.937, 11.825], [-0.008, 4.643, 11.997], [9.262, 10.024, 11.046], [9.948, 10.167, 6.353], [8.339, 5.241, 7.689], [8.464, 3.611, 5.671], [7.562, 1.476, 9.253], [8.22, 9.351, 12.062], [10.448, -0.016, 12.129], [3.842, 2.067, 10.66], [4.161, 2.634, 6.855], [5.199, 0.071, 8.004], [8.218, 5.172, 6.07], [0.951, 0.298, 6.351], [2.693, 2.35, 6.184], [10.4, 7.28, 6.071], [2.547, 5.174, 7.614], [3.906, 0.121, 8.982], [10.073, 8.952, 10.128], [8.208, 7.57, 8.971], [5.4, 6.366, 7.537], [3.919, 6.022, 5.487], [6.625, 0.3, 8.712], [1.715, 1.569, 8.512], [2.159, 1.293, 13.119], [4.995, 1.237, 6.878], [9.597, 8.398, 8.701], [3.162, 4.442, 8.942], [3.12, 7.67, 7.415], [1.366, 6.71, 5.669], [5.667, 5.239, 10.693], [9.413, 1.838, 17.408], [2.249, 9.139, 23.282], [2.25, 5.641, 23.286], [8.269, 6.334, 12.284], [4.265, 0.973, 19.183], [2.247, 2.139, 23.283], [4.646, 7.238, 18.963], [1.089, 5.568, 19.569], [10.738, 0.339, 18.373], [3.449, 2.907, 19.435], [2.734, 9.158, 13.791], [7.644, 8.669, 17.017], [6.166, 9.953, 14.251], [4.654, 3.892, 21.273], [10.722, 9.123, 17.195], [9.904, 3.897, 21.272], [3.4, 7.39, 22.858], [5.799, 5.65, 19.576], [0.606, 9.29, 19.652], [9.907, 7.389, 21.273], [2.613, 0.531, 18.191], [3.396, 0.39, 22.855], [7.175, 0.392, 21.469], [5.922, 9.65, 16.306], [0.814, 9.139, 21.753], [6.065, 5.641, 21.757], [0.844, 7.455, 18.765], [7.979, 8.675, 18.962], [9.9, 0.396, 21.27], [1.929, 3.892, 21.468], [9.94, 9.143, 23.221], [9.938, 2.144, 23.222], [8.363, 8.065, 14.539], [9.942, 5.641, 23.228], [8.188, 3.194, 15.189], [8.61, 0.035, 18.845], [7.408, 1.547, 17.979], [1.647, 3.673, 19.173], [7.179, 3.892, 21.467], [7.077, 3.646, 17.598], [6.995, 0.913, 16.189], [1.078, 0.903, 16.118], [4.65, 0.391, 21.272], [7.501, 5.641, 23.286], [4.691, 9.142, 23.23], [5.71, 0.068, 18.119], [2.982, 1.801, 16.492], [8.646, 0.392, 22.854], [2.855, 6.176, 14.906], [4.691, 5.639, 23.226], [8.65, 7.39, 22.857], [1.934, 7.39, 21.467], [3.396, 3.889, 22.857], [7.498, 2.143, 23.284], [7.181, 7.39, 21.468], [6.061, 2.142, 21.756], [7.5, 9.14, 23.283], [9.934, 2.075, 15.469], [9.24, 7.279, 18.459], [6.062, 9.14, 21.758], [0.699, 2.04, 19.571], [6.069, 8.604, 19.568], [0.811, 2.142, 21.754], [2.819, 7.796, 18.721], [8.648, 3.892, 22.856], [1.925, 0.39, 21.466], [9.405, 7.448, 16.311], [0.813, 5.642, 21.757], [6.068, 2.186, 19.581], [5.171, 3.93, 18.744], [4.656, 7.397, 21.276], [4.688, 2.141, 23.225], [8.479, 5.649, 16.229], [1.885, 7.369, 13.471], [1.614, 9.518, 15.743], [4.634, 2.309, 17.426], [4.774, 6.269, 15.667], [0.77, 3.181, 14.437], [4.323, 10.368, 13.53], [5.069, 7.828, 16.995], [0.457, 8.29, 14.709], [5.581, 7.39, 14.305], [9.119, 0.734, 14.35], [9.591, 9.416, 13.763], [7.094, 7.83, 13.077], [3.392, 2.813, 14.788], [5.007, 9.073, 12.025], [3.989, 0.047, 15.637], [0.7, 6.554, 16.905], [7.196, 1.296, 14.275], [4.041, 5.376, 17.621], [2.06, 5.28, 16.493]]}, "run_times": ["melt and quench of 2 cells with the learned potential PET-MAD, 64 runs (164 atoms): 2,145 to 4,724 s each on 4 vCPUs (AMD EPYC, Intel Xeon).", "r²SCAN relaxation, 127 runs (164 atoms): 98 to 1,416 s each on 16 vCPUs (AMD EPYC, Intel Xeon).", "HSE06 single point, 4 runs (164 atoms): 370 to 740 s each on 16 vCPUs (AMD EPYC, Intel Xeon)."]}